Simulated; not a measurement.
{"material": "TlCu2Te2", "space_group": "I4/mmm (139)", "method": "Plane-wave PAW DFT in our DFT code, on a perfect, fully ordered crystal, which may really be disordered, or stable only at another pressure or temperature. The main method, r²SCAN, relaxed it at 0 K within its space group, and searched its primitive cell for a lower electronic or magnetic state. Its Fermi surface is in r²SCAN, PBEsol, LAK (the meta-GGA of Lebeda, Aschebrock and Kümmel), HSE06 and r²SCAN with spin–orbit coupling, all from that structure and any moments, with no further search. Spin–orbit coupling is left out unless it's named. The interpolated bands were cut into sheets at a row of energies, for a thermal mean at 295 K, and Chambers's formula was summed over the electrons' semiclassical orbits on them, without magnetic breakdown. Except in any section on phonons, the scattering isn't calculated. Every state is assumed to have either the same mean free path λ or the same relaxation time, whose size then cancels from the weak-field Hall coefficient.", "definitions": "The Hall tensor R is that of E = (R B) × J, and is negative for electrons. Its mean is a third of its trace. The Hall density is 1/|eR|, from that mean, and counts the carriers only for a single round pocket. ρλ is the resistivity times an equal path, and its mean is that of the mean conductivity. The Hall mobility is the size of the mean R over the mean resistivity, so in an anisotropic metal it mixes directions. It's left out where the anisotropy is extreme, or puts it above the mobility for every choice of axes. The ballistic conductance is per area of the named plane. x lies along a, y in the plane of a and b, and z at right angles to both.", "tests": "Our tests, as shares of a Hall tensor's largest component (or of 0.5e-10 m³/C, if that is more), for assumed scattering: in the main method, finer meshes and sheets moved about 4,000 metals' tensors at 0 K by a median 0.3%, about one in 100 by over 10%, and the worst by 56%. Our own sum over the triangles stands in for the orbits where the usual sheets failed, where ρλ differs over tenfold between directions, or where the tensors at 0 and 295 K lie very far apart. In PBEsol, VASP with BoltzTraP2 repeated 131 cells of up to 8 atoms within a median 2.5% for equal paths and 5% for equal times, though a tenth were over about 20% off, and the worst 73%. The finer settings moved the mean transverse magnetoresistance at 100 T nm by a median 0.3% of itself and up to 20%, where it's over 0.001%. HSE06's k-mesh is twice as coarse as the others', and neither it nor the phonons' meshes were tested.", "lab_check": "Our Hall coefficients missed their lab check, which was fixed beforehand for equal paths. In 15 nonmagnetic compounds at room temperature, two of them silicides and none an aluminide, the main method's differed from the measured ones by a median 59%, with one sign wrong, and 5 of 14 elements' signs were wrong too. For equal times the compounds' differed by 57%, with no sign wrong. With the phonons' own scattering they differed by 39%, with no sign wrong, in the 14 that gave a value. Most of the measurements are of films or were read off figures, and three doubtful ones were left out. Other studies of three of our worst misses, which we looked for only afterwards, differ from those used by up to tenfold and lie nearer to ours, so these figures may overstate our errors up to twofold.", "series": ["Crystals in I4/mmm with 2 Cu, 1 Tl and 2 X in the primitive cell: Hall coefficients"], "doubts": ["Some of these results are doubtful; see the notes after them."], "with_the_phonons'_scattering": "Its phonons weren't calculated, so its stability is unchecked too.", "Hall_coefficient_at_295_K_for_assumed_scattering_1e-10_m3_C": {"r²SCAN": {"equal_mean_free_paths": {"field along a": -0.833, "field along c": 5.31, "mean": 1.22}, "equal_relaxation_times": {"field along a": -2.65, "field along c": 2.5, "mean": -0.934}}, "PBEsol": {"equal_mean_free_paths": {"field along a": -0.083, "field along c": 5.06, "mean": 1.63}, "equal_relaxation_times": {"field along a": -2.07, "field along c": 2.45, "mean": -0.56}}, "LAK": {"equal_mean_free_paths": {"field along a": -1.37, "field along c": 5.45, "mean": 0.905}, "equal_relaxation_times": {"field along a": -3.03, "field along c": 2.61, "mean": -1.15}}, "HSE06": {"equal_mean_free_paths": {"field along a": -0.711, "field along c": 5.24, "mean": 1.27}, "equal_relaxation_times": {"field along a": -2.44, "field along c": 2.21, "mean": -0.887}}, "r²SCAN with spin–orbit coupling": {"equal_mean_free_paths": {"field along a": 0.272, "field along c": 5.38, "mean": 1.97}, "equal_relaxation_times": {"field along a": -2.3, "field along c": 2.58, "mean": -0.672}}}, "its_mean_for_equal_paths": {"sign": "All 5 methods with a value have it positive, though they share that assumption.", "range_across_methods_1e-10_m3_C": 1.06, "as_percent_of_their_mean_size": 76.0, "equal_times_give_the_opposite_sign_in": ["r²SCAN", "PBEsol", "LAK", "HSE06", "r²SCAN with spin–orbit coupling"]}, "by_band_in_r²SCAN_for_equal_paths": {"about": "The bands near the Fermi level, upwards in energy, but for those with next to no part. Two that a screw axis sticks together on a face of the zone count as one.", "bands": [{"percent_of_the_conductivity": 36.4, "part_of_the_mean_Hall_coefficient_1e-10_m3_C": 3.61}, {"percent_of_the_conductivity": 63.6, "part_of_the_mean_Hall_coefficient_1e-10_m3_C": -2.39}]}, "magnetoresistance": {"about": "The rise of the resistivity in a field, in % and to no finer than 0.001, for equal paths. It depends only on the field times the path. A mean is over fields and currents along x, y and z. These values have no lab check.", "transverse_mean": {"r²SCAN": {"100 T nm": 1.1, "1000 T nm": 43.0}, "PBEsol": {"100 T nm": 1.2, "1000 T nm": 46.0}, "LAK": {"100 T nm": 1.1, "1000 T nm": 42.0}, "HSE06": {"100 T nm": 1.1, "1000 T nm": 43.0}, "r²SCAN with spin–orbit coupling": {"100 T nm": 0.97, "1000 T nm": 42.0}}, "longitudinal_mean": {"r²SCAN": {"100 T nm": 0.79, "1000 T nm": 25.0}, "PBEsol": {"100 T nm": 0.81, "1000 T nm": 25.0}, "LAK": {"100 T nm": 0.77, "1000 T nm": 25.0}, "HSE06": {"100 T nm": 0.79, "1000 T nm": 26.0}, "r²SCAN with spin–orbit coupling": {"100 T nm": 0.65, "1000 T nm": 22.0}}, "in_r²SCAN_at_100_T_nm": {"field along x": {"current along x": 0.19, "current along y": 0.23, "current along z": 1.8}, "field along y": {"current along x": 0.23, "current along y": 0.19, "current along z": 1.8}, "field along z": {"current along x": 1.3, "current along y": 1.3, "current along z": 2.0}}}, "Fermi_surface": {"r²SCAN": {"rho_lambda_1e-16_ohm_m2": {"along a": 18.5, "along c": 96.0, "mean": 25.4}, "mean_speed_1e5_m_s": 5.87, "ballistic_conductance_1e15_S_m2": {"(001)": 0.123, "(100)": 0.348, "(110)": 0.364, "(101)": 0.338, "(111)": 0.36}}, "PBEsol": {"rho_lambda_1e-16_ohm_m2": {"along a": 18.3, "along c": 84.1, "mean": 24.7}, "mean_speed_1e5_m_s": 5.97, "ballistic_conductance_1e15_S_m2": {"(001)": 0.135, "(100)": 0.352, "(110)": 0.374, "(101)": 0.343, "(111)": 0.369}}, "LAK": {"rho_lambda_1e-16_ohm_m2": {"along a": 18.7, "along c": 109.0, "mean": 25.8}, "mean_speed_1e5_m_s": 5.92, "ballistic_conductance_1e15_S_m2": {"(001)": 0.113, "(100)": 0.345, "(110)": 0.359, "(101)": 0.335, "(111)": 0.355}}, "HSE06": {"rho_lambda_1e-16_ohm_m2": {"along a": 18.4, "along c": 102.0, "mean": 25.4}, "mean_speed_1e5_m_s": 7.19, "ballistic_conductance_1e15_S_m2": {"(001)": 0.119, "(100)": 0.35, "(110)": 0.365, "(101)": 0.34, "(111)": 0.361}}, "r²SCAN with spin–orbit coupling": {"rho_lambda_1e-16_ohm_m2": {"along a": 18.9, "along c": 103.0, "mean": 25.9}, "mean_speed_1e5_m_s": 5.65, "ballistic_conductance_1e15_S_m2": {"(001)": 0.116, "(100)": 0.344, "(110)": 0.355, "(101)": 0.334, "(111)": 0.351}}}, "at_0_K": {"Hall_coefficient_1e-10_m3_C": {"r²SCAN": {"equal_mean_free_paths": {"field along a": -1.11, "field along c": 5.34, "mean": 1.04}, "equal_relaxation_times": {"field along a": -2.73, "field along c": 2.5, "mean": -0.989}}}, "largest_change_of_a_component_with_finer_meshes_and_sheets_in_r²SCAN": {"equal_mean_free_paths": {"1e-10_m3_C": 0.002, "percent_of_the_largest_component": 0.0}, "equal_relaxation_times": {"1e-10_m3_C": 0.019, "percent_of_the_largest_component": 0.7}}}, "copper_calculated_likewise": {"Hall_coefficient_at_295_K_1e-10_m3_C": {"with_the_phonons'_scattering": {"r²SCAN": -0.399, "PBEsol": -0.389, "RPBE": -0.477}, "equal_mean_free_paths": {"r²SCAN": -0.357, "PBEsol": -0.358, "LAK": -0.35, "HSE06": -0.375}, "equal_relaxation_times": {"r²SCAN": -0.452, "PBEsol": -0.453, "LAK": -0.444, "HSE06": -0.472}}, "transverse_magnetoresistance_at_100_T_nm_percent": {"r²SCAN": 0.027, "PBEsol": 0.027, "LAK": 0.027, "HSE06": 0.028}}, "structure_in_r²SCAN": {"conventional_cell": {"lengths_A": [4.0131, 4.0131, 15.5232], "angles_deg": [90.0, 90.0, 90.0]}, "primitive_vectors_A": [[-2.0066, 2.0066, 7.7616], [2.0066, -2.0066, 7.7616], [2.0066, 2.0066, -7.7616]], "fractional_sites": [["Tl", 0.0, 0.0, 0.0], ["Cu", 0.75, 0.25, 0.5], ["Cu", 0.25, 0.75, 0.5], ["Te", 0.3578, 0.3578, 0.0], ["Te", 0.6422, 0.6422, 0.0]]}, "notes_on_the_results": {"doubts": ["In HSE06 the program warned of a possible lower state, with a gap or unpaired spins, though true metals can get that warning too. None was searched for.", "The mean Hall coefficient's sign depends on the scattering: r²SCAN's for equal paths is the opposite of that for equal times, and so may be wrong.", "In r²SCAN its bands' parts of the mean Hall coefficient for equal paths nearly cancel, so unequal scattering could change even its sign.", "In r²SCAN its ρλ differs 5.2-fold between directions, so a polycrystal's Hall coefficient can lie far from this mean."]}, "run_times": ["r²SCAN relaxation of the crystal, with a search for lower electronic states, in our DFT code (5 atoms): 350 s on 32 vCPUs (AMD EPYC).", "r²SCAN Fermi sheets at 295 K, with their orbits in a magnetic field, in our DFT code (5 atoms): 93 s on 16 vCPUs (AMD EPYC).", "r²SCAN Fermi sheets at 0 K, with their orbits in a magnetic field, in our DFT code, 2 runs (5 atoms): 23 to 113 s each on 16 vCPUs (AMD EPYC).", "PBEsol Fermi sheets at 295 K, with their orbits in a magnetic field, in our DFT code (5 atoms): 89 s on 16 vCPUs (Intel Xeon).", "LAK Fermi sheets at 295 K, with their orbits in a magnetic field, in our DFT code (5 atoms): 133 s on 16 vCPUs (Intel Xeon).", "HSE06 Fermi sheets at 295 K, with their orbits in a magnetic field, in our DFT code (5 atoms): 106 s on 16 vCPUs (AMD EPYC).", "r²SCAN with spin–orbit coupling Fermi sheets at 295 K, with their orbits in a magnetic field, in our DFT code (5 atoms): 93 s on 16 vCPUs (AMD EPYC)."]}